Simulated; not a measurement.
{"formula": "K3AsS3", "space_group": "P2_13", "property": "band gap", "method": {"name": "HSE06, without phonons or spin–orbit coupling, but for the values that name the coupling", "program": "dft", "known_error": "In our tests on 150 semiconductors to which it gave 1 to 4 eV, HSE06 missed the measured gap by 0.3 eV on average, and was up to about 1 eV too narrow in ionic ones."}, "notes": ["HSE06's band edges were sought on its k-mesh, at points where the ground state's bands lie at or near their edges, and where its own levels pointed to a narrower gap. So a place that symmetry doesn't fix is usually taken from those bands, and is only rough.", "Coordinates of k are in the reciprocal axes of the conventional cell."], "values": {"band_gap_eV": 3.59, "gap_type": "indirect, but nearly direct", "valence_top_at": "near k = (0.33, 0, 0)", "conduction_bottom_at": "near k = (0.33, 0.33, 0.33)", "least_direct_gap_eV": 3.6, "least_direct_gap_at": "near k = (0.33, 0, 0)", "band_gap_with_spin_orbit_eV": 3.58}, "structure": {"cell": {"a": 9.294}, "sites": [["K", "4a", 0.0742, 0.0742, 0.0742], ["K", "4a", 0.3116, 0.3116, 0.3116], ["K", "4a", 0.8148, 0.8148, 0.8148], ["As", "4a", 0.5248, 0.5248, 0.5248], ["S", "12b", 0.0064, 0.2073, 0.4029]], "relaxed_in": "r²SCAN+rVV10", "starting_structure": "a calculated one from the Materials Project"}, "ground_state": {"method": "r²SCAN+rVV10", "program": "dft", "energy_above_hull_meV_per_atom": 0, "band_gap_eV": 2.94, "magnetic_order": "none"}, "notes_on_the_results": {"notes": ["The gap with spin–orbit coupling is HSE06's, less the 0.01 eV that the coupling takes from the gap in r²SCAN on this structure."]}, "run_times": {"this_property": ["HSE06 single point with band energies (28 atoms, 3×3×3 k-mesh, bands at 4 k-points): 79 s on 32 vCPUs (AMD EPYC).", "r²SCAN single point, 2 runs (28 atoms): 25 s (3×3×3 k-mesh) and 39 s (54 k-points) on 4 vCPUs (AMD EPYC).", "r²SCAN single point with band energies, 2 runs (28 atoms, 3×3×3 k-mesh): 24 s (bands at 23 k-points) and 26 s (bands at 33 k-points) on 16 vCPUs (AMD EPYC).", "r²SCAN+SOC single point with band energies (28 atoms, 3×3×3 k-mesh, with a search for the band edges over many further k-points): 2.0 min on 16 vCPUs (AMD EPYC).", "Together these used 91 vCPU-minutes.", "Of these, the runs added for a study of the band edges with spin–orbit coupling (methods run: r²SCAN, r²SCAN+SOC) used 49 vCPU-minutes.", "A calculation may also rest on runs that weren't added for it."]}}